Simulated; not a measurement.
{"formula": "Ca5InSn4", "space_group": "P4/mmm", "property": "Bader charges", "method": {"name": "r²SCAN, with Bader's analysis of the density", "program": "our DFT code", "known_error": "In our tests on over 100 crystals, our DFT code's and VASP's mean charges of an element differed by 0.01 e in the median, and by about 0.3 e at most, in perchlorates, where our DFT code's match a calculation with all the electrons."}, "notes": ["A Bader charge is not an oxidation state: in a salt it's usually smaller, and in an alloy it also counts how the atoms share the space.", "Our own script averages the atoms' charges, and gives any maximum of the density on a bond between two like atoms of a non-metal or metalloid to those atoms.", "Electrons between the atoms, as in an electride, count as an atom's unless the density has a maximum there.", "The values leave out spin–orbit coupling."], "structure": {"cell": {"a": 3.473, "c": 22.93}, "sites": [["Ca", "1a", 0, 0, 0], ["Ca", "2g", 0, 0, 0.1996], ["Ca", "2g", 0, 0, 0.3973], ["In", "1d", 0.5, 0.5, 0.5], ["Sn", "2h", 0.5, 0.5, 0.0995], ["Sn", "2h", 0.5, 0.5, 0.2985]], "relaxed_in": "r²SCAN", "starting_structure": "a calculated one from the Alexandria database"}, "values": {"mean_charges_e": {"Ca": 1.3, "In": -1.26, "Sn": -1.32}, "mean_basin_volumes_Å3": {"Ca": 15.3, "In": 40.5, "Sn": 39.9}}, "ground_state": {"method": "r²SCAN", "program": "our DFT code", "energy_above_hull_meV_per_atom": 74, "magnetic_order": "none"}, "run_times": {"this_property": ["Our DFT code, r²SCAN single point with Bader charges (10 atoms, 392 k-points): 33 s on 4 vCPUs (AMD EPYC)."]}}